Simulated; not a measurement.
{"formula": "Mn2Fe2Ni2GaAl", "space_group": "P-4m2", "property": "relaxed structure and formation energy", "method": {"name": "r²SCAN", "program": "dft", "known_error": "On magnetic metals in our tests, it missed measured formation enthalpies by 0.08 eV per atom and volumes by 2% on average. Its competing phases and elements may have used any of our builds. Put on one zero, their energies agreed within 0.13 meV per atom in nine of ten, but about one magnetic run in fifty ended in another state."}, "notes": ["A learned potential took the relaxation's first steps, and DFT finished it. No distortion of lower symmetry was looked for, except any that an order of spins or orbitals brings, so the crystal may be unstable against one.", "The hull is built from a list of measured and predicted phases of these elements, in the same method. Most of those were relaxed by a learned potential and then loosely by DFT, which in a few left the potential's cell as it was.", "In our tests the cohesive energies of 22 transition metals missed by 0.4 eV per atom on average, and a compound carries its elements' errors in proportion.", "The states at the Fermi level are averaged over about 0.1 eV.", "A label such as Mn1 counts that element's sites, in the structure's order.", "Our list of phases has no other structure of this formula, so none was compared.", "r²SCAN puts the magnetic metals Cr, Fe and Co too low in energy beside many of their compounds, so one that has been made can seem unstable, most of all where that element is among its competing phases. In our tests, the formation energies of CoSb, Co₂P, Zr₂Co, HfCo₂, FeGe, FeSi and Cr₃Si lay about 0.1 to 0.2 eV per atom above measured ones, but those of Pt's alloys with Cr or Fe (CrPt₃, FePt, FePt₃ and Fe₃Pt) lay about as far below.", "A non-collinear magnetic order, of which none was calculated, may be lower.", "r²SCAN can give a metal moments that are too large, or that the real one lacks, and can choose the wrong order."], "caution": "Some of these results are doubtful; see the notes after them.", "structure": {"cell": {"a": 4.068, "c": 5.806}, "sites": [["Mn", "1a", 0, 0, 0], ["Mn", "1c", 0.5, 0.5, 0.5], ["Fe", "2g", 0, 0.5, 0.2496], ["Ni", "2g", 0, 0.5, 0.7484], ["Ga", "1b", 0.5, 0.5, 0], ["Al", "1d", 0, 0, 0.5]], "relaxed_in": "r²SCAN", "before_relaxation": {"source": "a calculated one from the Open Quantum Materials Database", "space_group": "P-4m2", "cell": {"a": 4.056, "c": 5.737}, "sites": [["Mn", "1a", 0, 0, 0], ["Mn", "1c", 0.5, 0.5, 0.5], ["Fe", "2g", 0, 0.5, 0.2504], ["Ni", "2g", 0, 0.5, 0.7494], ["Ga", "1b", 0.5, 0.5, 0], ["Al", "1d", 0, 0, 0.5]]}}, "values": {"formation_energy_eV_per_atom": -0.211, "energy_above_hull_meV_per_atom": 112, "cohesive_energy_eV_per_atom": 4.15, "band_gap_eV": 0.0, "states_at_fermi_level_per_eV_per_atom": 0.58, "unenhanced_sommerfeld_coefficient_mJ_per_K2_per_mol_of_atoms": 1.36, "density_g_per_cm3": 7.53, "volume_Å3_per_atom": 12.01, "magnetic_order": "ferrimagnetic", "kind_of_order_is_decided_in_this_method": true, "net_moment_μB_per_formula_unit": 6.4, "dimensions_of_bonding": 3, "is_polar": false, "nearest_neighbours_Å": {"Mn–Ni": 2.49, "Ni–Al": 2.49, "Fe–Ga": 2.5, "Mn–Fe": 2.5}, "neighbours": {"Mn1": "4 Fe at 2.50 Å, 4 Ni at 2.50 Å, 4 Ga at 2.88 Å and 2 Al at 2.90 Å", "Mn2": "4 Ni at 2.49 Å, 4 Fe at 2.50 Å, 4 Al at 2.88 Å and 2 Ga at 2.90 Å", "Fe": "4 Mn at 2.50 Å, 2 Ga at 2.50 Å, 2 Al at 2.50 Å and 6 Ni (4 at 2.88, 1 at 2.90 and 1 at 2.91 Å)", "Ni": "4 Mn (2 at 2.49 and 2 at 2.50 Å), 2 Al at 2.49 Å, 2 Ga at 2.50 Å and 6 Fe (4 at 2.88, 1 at 2.90 and 1 at 2.91 Å)", "Ga": "4 Fe at 2.50 Å, 4 Ni at 2.50 Å and 6 Mn (4 at 2.88 and 2 at 2.90 Å)", "Al": "4 Ni at 2.49 Å, 4 Fe at 2.50 Å and 6 Mn (4 at 2.88 and 2 at 2.90 Å)"}, "lowest_mixture_of_other_formulas": [{"formula": "Ni2MnAl", "space_group": "I4/mmm", "share_of_atoms": 0.5, "formation_energy_eV_per_atom": -0.505, "structure_is_by_analogy": true}, {"formula": "Fe3Ga", "space_group": "Pm-3m", "share_of_atoms": 0.333, "formation_energy_eV_per_atom": -0.126, "structure_is_from": "the Materials Project"}, {"formula": "Mn3Ga", "space_group": "I4/mmm", "share_of_atoms": 0.167, "formation_energy_eV_per_atom": -0.172, "structure_is_from": "the Materials Project"}], "energy_above_that_mixture_meV_per_atom": 112}, "notes_on_the_results": {"notes": ["The formation energy is relative to antiferromagnetic δ-Mn (lower in r²SCAN than its usual form), ferromagnetic bcc Fe, ferromagnetic fcc Ni, α-Ga and fcc Al.", "In its magnetic order, a distortion shifts atoms by up to 0.05 Å, which is averaged out in the structure that is given."]}, "run_times": {"relaxation_and_ground_state": ["The learned potential PET-OMat, first guess at the structure, which DFT may not use (8 atoms): 6 s on 4 vCPUs (AMD EPYC).", "r²SCAN single point, 27 runs (8 atoms, spin-polarised): from 13 s (360 k-points, light settings) to 46 s (864 k-points) on 4 vCPUs (AMD EPYC), summing to 9.3 min.", "r²SCAN single point, 16 runs (spin-polarised): from 12 s (16 atoms, 196 k-points, light settings) to 37 s (16 atoms, 432 k-points) on 16 vCPUs (AMD EPYC), summing to 6.0 min.", "r²SCAN relaxation, 11 runs (spin-polarised): from 12 s (8 atoms, 392 k-points, 2 steps) to 98 s (16 atoms, 200 k-points, 9 steps) on 16 vCPUs (AMD EPYC), summing to 5.9 min.", "r²SCAN single point with band energies (8 atoms, 864 k-points, bands at 374 k-points, spin-polarised): 39 s on 16 vCPUs (AMD EPYC).", "Together these used 4.0 vCPU-hours."]}}